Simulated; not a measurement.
{"subject": "A step of wet etching: the Ga–Sb bond of Ga(OH)₂(H₂O)–SbH₂, attacked in water by HBr, with 3 further water molecules", "context": "The cluster is a free molecule that stands for one site of GaSb, with no lattice to hold it. A metal starts with at most four neighbours here, fewer than it has in many solids, and so may react far more easily than its film. Its levels include its uptake of water, which is taken to be fast, so they aren't like for like with a nonmetal's. It can take up only the case's own few waters, which it shares with any second metal, so it may still have too few. The etchant is met in hydrobromic acid. Clusters and etchants are crossed systematically, so this needn't be a workable etch, and one step's rate isn't a film's etch rate.", "cluster_smiles": "[OH][Ga:1]([OH])(<-[OH2])[SbH2:2]", "etchant_smiles": "[BrH:3]", "numbered_atoms": "1 is the centre, 2 leaves it, and 3 or an atom like it attacks. Protons on N, O, S and halogens are free to move, so the names are of the starting forms.", "total_charge": 0, "method": {"search": "A learned potential (OrbMol-v2), with a correction for the solvent that we fitted to DFT, searched at random for the complexes, intermediates and saddles, with protons passing directly or by way of the other molecules. It kept only paths on which the named etchant breaks the named bond, though a water may bind the centre too, and which leave the cluster's other bonds whole. So an attack by another of the molecules, on another bond or on a capping group may be faster. Most of that search ran on a quicker network that we taught to copy the potential, which then refined the lowest. A second search tried more of the waters on each metal, and other ways of sharing them and their protons, at the minima and saddles of the likelier paths, and a third did so again at those that then seemed to decide the barrier. DFT converged those that seemed clearly lower, and ωB97M-V chose among them. B3LYP-D4 binds each of a metal's ligands about 10 kJ/mol more weakly than ωB97M-V. That, and its liking for H₃O⁺, were then allowed for in choosing those forms, the paths and the side wells. All structures are closed shells, so no path by way of radicals, or of the solid's own electrons and holes, was searched.", "structures_and_vibrations": "B3LYP-D4 in PySCF, in a C-PCM continuum of water with SMD's radii (but at least 2 Å for metals), then converged the lowest candidates, followed each saddle downhill to both its ends by relaxations in short steps, and gave the vibrations, by differences of its forces. Its basis is def2-SVP on H to F, and def2-TZVP on heavier atoms without the main groups' f functions, with diffuse functions on N, chalcogens and halogens. Every structure, vibration and energy here is from DFT or beyond. ", "energies": "Final energies are single points by PySCF, in the def2-TZVPD basis with density fitting, in SMD's continuum of water at 25 °C, with SMD18's radii for Br and I and at least 2 Å for each metal. Elements past Kr have def2's scalar-relativistic core potentials, and there is no other relativity, no spin–orbit coupling and no counterpoise correction. The second continuum is C-PCM, with 1.2 times the van der Waals radii (1.32 Å for H, and at least 2.4 Å for metals) and no surface tensions. The values in a vacuum are on the same structures. There most ions with two or more negative charges don't bind their last electrons, which only the basis holds in. CCSD(T) is a composite estimate of its basis limit in a vacuum, with ωB97M-V's solvation energy added: Hartree–Fock in quadruple zeta, MP2's correlation extrapolated from triple and quadruple zeta (both by PySCF), and Psi4's DLPNO-CCSD(T) less its local MP2 in triple zeta, with its normal cut-offs, but for a tight one on pairs and looser ones on triples. The bases are jun-cc-pV(n+d)Z for H, B to F and Al to Cl, cc-pwCVnZ for the d block, and aug-cc-pwCVnZ less its highest diffuse shell for the heavier p block, with core potentials from Cu on. The d block's outer cores and the heavier p block's d shells are correlated, and other cores are frozen. On 14 small reactions of ours, the local approximation was 0.014 eV (0.6% of their mean size) from canonical CCSD(T) on average, and at most 0.04 eV (3%), and bound every complex a little too weakly.", "charges_and_bond_orders": "Charges, Wiberg's bond orders (both in intrinsic atomic orbitals) and frontier levels are ωB97M-V's in SMD. Atoms are numbered by their lines in that point's own structure, and angles are in degrees.", "free_energies": "A free energy adds to each method's energy the zero-point and thermal terms of a rigid rotor and harmonic oscillator, with Grimme's free-rotor entropy for soft modes, at 1 mol/L. Each state is the lowest arrangement that was found for it, with no symmetry number or entropy of conformers, so values are for one bond. Changes of conformer and of hydrogen bonds, the moves of protons away from an intermediate's centre or within the reactants' and products' complexes, and a metal's uptake of water are all taken to be fast.", "barriers_and_rates": "The barrier is the largest rise in free energy along the path, from the separate reactants, their complex, or any intermediate that is reached before that rise's top. B3LYP-D4, with estimated thermal terms, judges which minima off the path are so reached. But where such a minimum seemed deep enough to raise the barrier, and its way in lay within about 30 kJ/mol of that top, ωB97M-V at 25 °C settles it for all methods. Every method's barrier is along the path that is lowest by ωB97M-V, which needn't be its own lowest. Rates are Eyring's, with no tunnelling or recrossing. The continuum is that of pure water at 25 °C at every temperature, which is a rough stand-in for a hot or concentrated bath, and its own entropy is counted in the energy. Bringing molecules together costs a gas's entropy here, so a barrier from the separate reactants probably grows too fast with temperature, by roughly 15 kJ/mol in 100 K, and these rates give no reliable activation energy."}, "known_errors": "These calculations missed their check against measurements, in every method. On 31 measured rates of molecules in water, ωB97M-V's barriers are 13 kJ/mol (17%) off on average, which is over a hundredfold in rate. It orders 49 of 53 clearly different pairs of molecules' rates rightly, but its differences are about as far off as the measured ones are large. Against 19 etch rates of Si, Ge and their compounds, each taken as one site's barrier, it's 27 kJ/mol (30%) off, and orders only 16 of 21 clear pairs rightly, so it doesn't predict selectivities. Its 22 activation energies are 30 kJ/mol (51%) too low on average. No molecule tested an oxidation, fluoride's attack on Si, or any bond of Si or Ge but Si–O, and nothing tested HfO₂, ZrO₂, a low-k film or any III–V compound but AlN. For metals, ωB97M-V's barriers are 15 kJ/mol (29%) too low on average for eight exchanges on dissolved Al and Ga. Against nine etch rates of metals' oxides they are 44 (54%) too low, and order only 8 of 14 clear pairs rightly. In our own tests, three new searches in place of the one, with an earlier and less thorough way of following them up, moved 102 barriers by 4 kJ/mol (6%) on average, 13 of them by over 10, and by at most 26. Converging and vibrating the structures again in a triple-zeta basis on every atom moved 21 smaller cases' barriers by 1.2 kJ/mol (1.4%) on average, and by at most 4. The forces leave out the grid's response. Adding it, on a finer grid, moved 34 structures' free energies by 0.3 kJ/mol on average (0.4% of a typical barrier), and by at most 3.", "separate_reactants": {"about": "The zero of every level is the cluster alone at 1 mol/L, and the etchant together with its waters at 1 mol/L, each in the continuum. That leaves out the coming together of Br⁻ and H₃O⁺ from a dilute bath, whose free energy is +25 kJ/mol by ωB97M-V at 1 mol/L, from three waters round each. Its metal has taken up no more water there, so the other levels include any that it then binds.", "cluster": {"centre": "Ga2", "centre's_charge": 1.0, "centre's_neighbours": [{"atoms": "Ga2–Sb5", "group": "SbH₂, which leaves", "length_ang": 2.626, "bond_order": 0.97, "charge": 0.12}, {"atoms": "Ga2–O1", "group": "OH", "length_ang": 1.858, "bond_order": 0.68, "charge": -0.94, "hydrogen_bonds_accepted": 0, "angle_from_the_leaving_atom": 124}, {"atoms": "Ga2–O3", "group": "OH₂", "length_ang": 2.106, "bond_order": 0.33, "charge": -0.68, "hydrogen_bonds_accepted": 0, "angle_from_the_leaving_atom": 106}, {"atoms": "Ga2–O4", "group": "OH", "length_ang": 1.86, "bond_order": 0.68, "charge": -0.95, "hydrogen_bonds_accepted": 0, "angle_from_the_leaving_atom": 123}], "highest_filled_eV": -8.536, "lowest_empty_eV": 0.557}, "etchant_with_its_waters": {"molecules": "Br⁻ + H₃O⁺ + 2 H₂O", "highest_filled_eV": -9.061}}, "mechanism": "binding first: the metal takes a new group, beside its waters or in place of one, and the bond breaks afterwards", "lowest_path_found": [{"point": "the reactants' complex", "molecules": "GaSbH₇O₃⁺ + Br⁻ + 3 H₂O", "free_energy_at_25_C_kJ_per_mol": {"ωB97M-V": -33.4, "PBE0-D3(BJ)": -34.3, "r²SCAN-D4": -31.9, "LC-ωPBE-D3(BJ)": -29.4, "ωB97M-V in C-PCM": -40.2}, "energy_without_thermal_terms_by_ωB97M-V_kJ_per_mol": -97.3, "centre": "Ga2", "centre's_charge": 0.97, "centre's_neighbours": [{"atoms": "Ga2–Sb5", "group": "SbH₂, which leaves", "length_ang": 2.613, "bond_order": 1.02, "charge": 0.22}, {"atoms": "Ga2–O1", "group": "OH", "length_ang": 1.861, "bond_order": 0.68, "charge": -0.89, "hydrogen_bonds_accepted": 1, "angle_from_the_leaving_atom": 130}, {"atoms": "Ga2–O3", "group": "OH₂", "length_ang": 2.016, "bond_order": 0.41, "charge": -0.7, "hydrogen_bonds_accepted": 0, "angle_from_the_leaving_atom": 113}, {"atoms": "Ga2–O7", "group": "OH₂", "length_ang": 1.968, "bond_order": 0.46, "charge": -0.72, "hydrogen_bonds_accepted": 0, "angle_from_the_leaving_atom": 115}]}, {"point": "saddle 1", "what": "Between the two ends of its descents, Ga2–Br6 forms.", "unstable_mode_per_cm": "42i", "that_mode_mostly_changes": ["Ga2–Br6"], "free_energy_at_25_C_kJ_per_mol": {"ωB97M-V": -15.3, "PBE0-D3(BJ)": -10.6, "r²SCAN-D4": -8.5, "LC-ωPBE-D3(BJ)": -10.9, "ωB97M-V in C-PCM": -22.1}, "energy_without_thermal_terms_by_ωB97M-V_kJ_per_mol": -79.0, "centre": "Ga2", "centre's_charge": 0.87, "centre's_neighbours": [{"atoms": "Ga2–Sb5", "group": "SbH₂, which leaves", "length_ang": 2.621, "bond_order": 1.0, "charge": 0.19}, {"atoms": "Ga2–O1", "group": "OH", "length_ang": 1.863, "bond_order": 0.67, "charge": -0.89, "hydrogen_bonds_accepted": 1, "angle_from_the_leaving_atom": 133}, {"atoms": "Ga2–O3", "group": "OH₂", "length_ang": 2.033, "bond_order": 0.4, "charge": -0.71, "hydrogen_bonds_accepted": 0, "angle_from_the_leaving_atom": 106}, {"atoms": "Ga2–Br6", "group": "Br", "length_ang": 3.099, "bond_order": 0.29, "charge": -0.74, "hydrogen_bonds_accepted": 0, "angle_from_the_leaving_atom": 93}, {"atoms": "Ga2–O7", "group": "OH₂", "length_ang": 2.02, "bond_order": 0.39, "charge": -0.7, "hydrogen_bonds_accepted": 0, "angle_from_the_leaving_atom": 117}]}, {"point": "intermediate 1", "what": "an intermediate with the bond whole, and a new group other than water on the metal", "molecules": "GaSbH₅O₂Br + 4 H₂O", "free_energy_at_25_C_kJ_per_mol": {"ωB97M-V": -47.9, "PBE0-D3(BJ)": -54.8, "r²SCAN-D4": -49.4, "LC-ωPBE-D3(BJ)": -49.9, "ωB97M-V in C-PCM": -59.2}, "energy_without_thermal_terms_by_ωB97M-V_kJ_per_mol": -109.8, "centre": "Ga2", "centre's_charge": 0.76, "centre's_neighbours": [{"atoms": "Ga2–Sb5", "group": "SbH₂, which leaves", "length_ang": 2.626, "bond_order": 0.99, "charge": 0.17}, {"atoms": "Ga2–O1", "group": "OH", "length_ang": 1.892, "bond_order": 0.58, "charge": -0.84, "hydrogen_bonds_accepted": 2, "angle_from_the_leaving_atom": 117}, {"atoms": "Ga2–O3", "group": "OH₂", "length_ang": 1.977, "bond_order": 0.45, "charge": -0.72, "hydrogen_bonds_accepted": 0, "angle_from_the_leaving_atom": 113}, {"atoms": "Ga2–Br6", "group": "Br", "length_ang": 2.42, "bond_order": 0.83, "charge": -0.42, "hydrogen_bonds_accepted": 0, "angle_from_the_leaving_atom": 118}]}, {"point": "saddle 2", "what": "Between the two ends of its descents, H12 moves from O4 to Sb5.", "unstable_mode_per_cm": "816i", "that_mode_mostly_changes": ["O4–H12", "Sb5–H12"], "free_energy_at_25_C_kJ_per_mol": {"ωB97M-V": 59.2, "PBE0-D3(BJ)": 45.4, "r²SCAN-D4": 47.1, "LC-ωPBE-D3(BJ)": 43.5, "ωB97M-V in C-PCM": 60.3}, "energy_without_thermal_terms_by_ωB97M-V_kJ_per_mol": 4.6, "centre": "Ga2", "centre's_charge": 0.87, "centre's_neighbours": [{"atoms": "Ga2–Sb5", "group": "SbH₃, which leaves", "length_ang": 2.637, "bond_order": 0.81, "charge": 0.44}, {"atoms": "Ga2–O1", "group": "OH", "length_ang": 1.871, "bond_order": 0.62, "charge": -0.89, "hydrogen_bonds_accepted": 1, "angle_from_the_leaving_atom": 108}, {"atoms": "Ga2–O3", "group": "OH", "length_ang": 1.865, "bond_order": 0.63, "charge": -0.89, "hydrogen_bonds_accepted": 1, "angle_from_the_leaving_atom": 111}, {"atoms": "Ga2–Br6", "group": "Br", "length_ang": 2.405, "bond_order": 0.84, "charge": -0.4, "hydrogen_bonds_accepted": 0, "angle_from_the_leaving_atom": 114}], "other_changing_bonds": [{"atoms": "O4–H12", "length_ang": 1.444, "bond_order": 0.24}, {"atoms": "Sb5–H12", "length_ang": 1.827, "bond_order": 0.71}]}, {"point": "intermediate 2", "what": "an intermediate with the bond whole, and a new group other than water on the metal", "molecules": "GaSbH₅O₂Br + 4 H₂O", "free_energy_at_25_C_kJ_per_mol": {"ωB97M-V": 19.4, "PBE0-D3(BJ)": 19.4, "r²SCAN-D4": 24.5, "LC-ωPBE-D3(BJ)": 3.7, "ωB97M-V in C-PCM": 34.7}, "energy_without_thermal_terms_by_ωB97M-V_kJ_per_mol": -36.1, "centre": "Ga2", "centre's_charge": 0.92, "centre's_neighbours": [{"atoms": "Ga2–Sb5", "group": "SbH₃, which leaves", "length_ang": 2.681, "bond_order": 0.72, "charge": 0.69}, {"atoms": "Ga2–O1", "group": "OH", "length_ang": 1.846, "bond_order": 0.66, "charge": -0.88, "hydrogen_bonds_accepted": 1, "angle_from_the_leaving_atom": 108}, {"atoms": "Ga2–O3", "group": "OH", "length_ang": 1.854, "bond_order": 0.63, "charge": -0.85, "hydrogen_bonds_accepted": 2, "angle_from_the_leaving_atom": 109}, {"atoms": "Ga2–Br6", "group": "Br", "length_ang": 2.38, "bond_order": 0.88, "charge": -0.37, "hydrogen_bonds_accepted": 0, "angle_from_the_leaving_atom": 109}]}, {"point": "saddle 3", "what": "Between the two ends of its descents, Ga2–Sb5 breaks.", "unstable_mode_per_cm": "66i", "that_mode_mostly_changes": ["Ga2–Sb5"], "free_energy_at_25_C_kJ_per_mol": {"ωB97M-V": 27.3, "PBE0-D3(BJ)": 32.4, "r²SCAN-D4": 29.0, "LC-ωPBE-D3(BJ)": 21.8, "ωB97M-V in C-PCM": 23.2}, "energy_without_thermal_terms_by_ωB97M-V_kJ_per_mol": -28.3, "centre": "Ga2", "centre's_charge": 1.03, "centre's_neighbours": [{"atoms": "Ga2–Sb5", "group": "SbH₃, which leaves", "length_ang": 3.007, "bond_order": 0.44, "charge": 0.52}, {"atoms": "Ga2–O1", "group": "OH", "length_ang": 1.873, "bond_order": 0.64, "charge": -0.89, "hydrogen_bonds_accepted": 1, "angle_from_the_leaving_atom": 145}, {"atoms": "Ga2–O3", "group": "OH", "length_ang": 1.86, "bond_order": 0.63, "charge": -0.88, "hydrogen_bonds_accepted": 1, "angle_from_the_leaving_atom": 98}, {"atoms": "Ga2–O4", "group": "OH₂", "length_ang": 2.005, "bond_order": 0.41, "charge": -0.71, "hydrogen_bonds_accepted": 0, "angle_from_the_leaving_atom": 79}, {"atoms": "Ga2–Br6", "group": "Br", "length_ang": 2.479, "bond_order": 0.74, "charge": -0.44, "hydrogen_bonds_accepted": 0, "angle_from_the_leaving_atom": 82}]}, {"point": "the products' complex", "molecules": "GaH₄O₃Br + SbH₃ + 3 H₂O", "free_energy_at_25_C_kJ_per_mol": {"ωB97M-V": -22.8, "PBE0-D3(BJ)": -19.1, "r²SCAN-D4": -22.8, "LC-ωPBE-D3(BJ)": -27.8, "ωB97M-V in C-PCM": -18.2}, "energy_without_thermal_terms_by_ωB97M-V_kJ_per_mol": -74.8, "centre": "Ga2", "centre's_charge": 1.17, "centre's_neighbours": [{"atoms": "Ga2–Sb5", "group": "SbH₃, which leaves", "length_ang": 4.344, "bond_order": 0, "charge": 0.36}, {"atoms": "Ga2–O1", "group": "OH₂", "length_ang": 1.947, "bond_order": 0.45, "charge": -0.71, "hydrogen_bonds_accepted": 0}, {"atoms": "Ga2–O3", "group": "OH", "length_ang": 1.844, "bond_order": 0.66, "charge": -0.88, "hydrogen_bonds_accepted": 1}, {"atoms": "Ga2–O4", "group": "OH", "length_ang": 1.84, "bond_order": 0.67, "charge": -0.88, "hydrogen_bonds_accepted": 1}, {"atoms": "Ga2–Br6", "group": "Br", "length_ang": 2.358, "bond_order": 0.9, "charge": -0.37, "hydrogen_bonds_accepted": 0}]}], "barrier": {"at_25_C_kJ_per_mol": {"ωB97M-V": 107.1, "PBE0-D3(BJ)": 100.1, "r²SCAN-D4": 96.5, "LC-ωPBE-D3(BJ)": 93.4, "ωB97M-V in C-PCM": 119.5}, "range_over_the_methods_kJ_per_mol": 26.1, "that_range_as_percent_of_ωB97M-V's_barrier": 24, "by_ωB97M-V_it_runs": "from intermediate 1 to saddle 2", "its_parts_by_ωB97M-V_kJ_per_mol": {"energy_in_a_vacuum": 141.8, "the_continuum": -27.5, "zero_point_energy": -12.5, "thermal_enthalpy": -3.1, "minus_T_times_entropy": 8.3}, "the_same_rise_by_the_structures'_B3LYP-D4_kJ_per_mol": 104.0}, "rates": [{"celsius": 25, "barrier_by_ωB97M-V_kJ_per_mol": 107.1, "log10_of_the_rate_per_second_with_1_mol_per_L_of_etchant_with_its_parts_together": {"ωB97M-V": -6.0, "PBE0-D3(BJ)": -4.8, "r²SCAN-D4": -4.1, "LC-ωPBE-D3(BJ)": -3.6, "ωB97M-V in C-PCM": -8.1}}, {"celsius": 80, "barrier_by_ωB97M-V_kJ_per_mol": 108.1, "log10_of_the_rate_per_second_with_1_mol_per_L_of_etchant_with_its_parts_together": {"ωB97M-V": -3.1, "PBE0-D3(BJ)": -2.1, "r²SCAN-D4": -1.6, "LC-ωPBE-D3(BJ)": -1.1, "ωB97M-V in C-PCM": -5.0}}], "net_reaction": {"about": "That bond's reaction with the neutral reagent, between separate molecules in the continuum with no explicit water, each at 1 mol/L but for water, which is pure. Against eight measured equilibria, ωB97M-V's net reactions are 28 kJ/mol (109%) too favourable for the four in which HF replaces a borate's OH, and 6 (47%) off on average for the rest.", "smiles": "Br + [OH][Ga]([OH])(<-[OH2])[SbH2] >> [OH][Ga]([OH])(<-[OH2])[Br] + [SbH3]", "free_energy_at_25_C_kJ_per_mol": {"ωB97M-V": -71.9, "PBE0-D3(BJ)": -66.6, "r²SCAN-D4": -71.7, "LC-ωPBE-D3(BJ)": -71.8, "CCSD(T)": -68.1, "ωB97M-V in C-PCM": -70.1}, "energy_without_thermal_terms_by_ωB97M-V_kJ_per_mol": -70.1}, "other_saddles_or_held_points": {"about": "These are the structures' own B3LYP-D4 energies, with no thermal terms, above the reactants' complex. None is on the paths above.", "list": [{"between": ["the products' complex", "an intermediate with the bond whole, and no new group other than water on the metal"], "is_a_saddle": true, "energy_kJ_per_mol": 85.3, "changing_bonds_ang": ["Ga–Sb 2.71", "Ga–Br 2.74"]}, {"between": ["the reactants' complex", "an intermediate with the bond whole, and no new group other than water on the metal"], "is_a_saddle": true, "energy_kJ_per_mol": 107.1, "changing_bonds_ang": ["Sb–H 2.00", "Br–H 1.70"]}, {"between": ["intermediate 1", "an intermediate with the bond broken, and a new group other than water on the metal"], "is_a_saddle": true, "energy_kJ_per_mol": 111.1, "changing_bonds_ang": ["Ga–Sb 3.73"]}]}, "starts_in_the_search": 9137, "series": ["Ga(OH)₂(H₂O) bound to an element of group V, in which what changes is the group that leaves", "M(OH)₂(H₂O)–SbH₂, in which what changes is the element M", "Ga(OH)₂(H₂O)–SbH₂ with each etchant"], "structures_ang": {"the separate cluster": ["O 2.271 0.459 0.178", "Ga 0.428 0.553 -0.038", "O 0.137 -1.399 -0.771", "O 0.292 1.519 -1.622", "Sb -1.274 0.820 1.944", "H 2.508 0.065 1.030", "H 0.437 -1.525 -1.690", "H -0.796 -1.676 -0.758", "H -0.625 1.777 -1.798", "H -0.851 -0.734 2.546", "H -2.528 0.141 0.980"], "the reactants' complex": ["O 1.249 -1.298 1.708", "Ga -0.154 -1.241 0.487", "O 0.918 -0.656 -1.117", "O -2.787 0.935 -0.788", "Sb -1.943 -3.052 -0.102", "Br -0.677 1.047 -3.304", "O -0.875 0.523 0.976", "O 0.982 2.378 0.884", "O 2.852 0.432 0.418", "H 1.532 -2.206 1.893", "H 1.727 -0.162 -0.822", "H -3.198 0.054 -0.801", "H -2.245 0.968 -1.613", "H -3.193 -1.990 0.418", "H -2.028 -2.422 -1.699", "H 1.117 2.834 1.729", "H 0.442 -0.098 -1.798", "H -1.624 0.769 0.348", "H 1.784 1.817 0.757", "H -0.195 1.271 0.962", "H 2.498 -0.256 1.043", "H 3.818 0.356 0.420"], "saddle 1": ["O -0.816 1.941 1.283", "Ga -0.426 0.186 0.794", "O 0.703 0.754 -0.798", "O -0.817 -2.487 -1.606", "Sb 0.909 -1.741 1.965", "Br -2.951 -0.315 2.520", "O -1.881 -0.355 -0.498", "O 3.296 0.264 -0.409", "O -0.029 3.347 -0.854", "H -1.594 1.937 1.865", "H 1.684 0.615 -0.659", "H -1.378 -3.276 -1.672", "H -0.154 -2.709 -0.928", "H -0.360 -2.855 1.657", "H 1.667 -2.165 0.477", "H 3.305 -0.554 0.116", "H 0.558 1.719 -0.999", "H -1.589 -1.199 -0.970", "H 3.737 0.921 0.152", "H -2.640 -0.592 0.078", "H -0.743 3.537 -1.482", "H -0.480 3.024 -0.031"], "intermediate 1": ["O -0.963 0.585 1.126", "Ga -1.297 0.655 -0.735", "O 0.165 -0.528 -1.343", "O 2.426 0.738 -0.904", "Sb -1.245 3.017 -1.884", "Br -3.205 -0.776 -1.143", "O 0.279 -2.822 -0.087", "O 1.619 1.195 1.643", "O -0.839 -1.875 2.185", "H -1.541 1.192 1.613", "H 0.216 -1.429 -0.885", "H 2.360 1.585 -1.373", "H 2.227 0.955 0.046", "H -1.204 2.288 -3.441", "H 0.475 3.024 -1.806", "H -0.296 -3.484 -0.503", "H 1.955 0.526 2.258", "H -0.166 -2.587 0.772", "H 1.063 -0.080 -1.229", "H 0.661 0.966 1.505", "H -0.953 -0.949 1.835", "H -1.737 -2.197 2.352"], "saddle 2": ["O 2.453 0.520 -0.690", "Ga 1.818 1.025 0.996", "O 1.680 -0.623 1.858", "O -2.065 0.264 -1.472", "Sb -0.547 2.149 0.684", "Br 3.440 2.413 2.104", "O -2.593 -1.528 0.482", "O 0.447 -0.696 -1.996", "O 0.028 -2.200 0.348", "H 2.773 1.281 -1.197", "H 1.338 -0.528 2.760", "H -1.558 1.240 -0.536", "H -2.379 -0.423 -0.821", "H -1.314 2.302 2.181", "H -0.350 3.782 0.299", "H 0.773 -1.070 -2.828", "H -3.113 -2.318 0.271", "H -1.647 -1.836 0.515", "H 1.219 -0.210 -1.585", "H -1.190 -0.082 -1.785", "H 0.605 -1.660 0.948", "H 0.181 -1.803 -0.537"], "intermediate 2": ["O 1.549 0.271 -1.593", "Ga 1.473 1.119 0.046", "O 1.270 -0.210 1.322", "O -2.511 -0.949 -0.656", "Sb -0.698 2.691 0.080", "Br 3.388 2.464 0.483", "O 0.988 -2.830 0.673", "O -1.495 -0.311 1.881", "O -0.159 -1.856 -1.677", "H 1.492 0.897 -2.331", "H 1.698 0.001 2.166", "H -2.079 2.076 -0.653", "H -1.669 -1.262 -1.081", "H -1.265 3.159 1.591", "H -0.521 4.173 -0.698", "H -0.528 -0.278 1.716", "H 1.173 -1.895 0.947", "H 1.859 -3.225 0.519", "H -1.882 -0.523 1.002", "H -2.719 -0.114 -1.103", "H 0.208 -2.338 -0.900", "H 0.427 -1.060 -1.734"], "saddle 3": ["O 0.188 2.842 0.415", "Ga -0.017 1.246 -0.543", "O -1.741 0.551 -0.608", "O 0.627 0.296 1.102", "Sb 1.422 -1.091 -1.774", "Br 0.378 2.236 -2.781", "O -0.211 -2.165 1.455", "O 0.036 2.148 2.976", "O -1.911 -2.122 -0.650", "H 0.114 3.629 -0.142", "H 0.518 -2.785 1.295", "H 0.434 0.820 1.927", "H 0.318 -0.655 1.246", "H 0.640 -1.777 -3.120", "H 1.864 -2.563 -1.038", "H 2.908 -0.816 -2.558", "H 0.793 2.449 3.500", "H -0.820 -2.273 0.677", "H -2.252 0.935 -1.336", "H 0.076 2.665 2.129", "H -1.864 -1.127 -0.709", "H -1.498 -2.443 -1.465"], "the products' complex": ["O 1.253 -0.257 -0.754", "Ga 1.046 1.105 0.622", "O -0.444 0.727 1.640", "O 0.787 2.572 -0.459", "Sb 0.235 -3.000 1.788", "Br 3.057 1.112 1.853", "O -1.005 2.265 -2.458", "O -2.361 -0.616 0.251", "O -0.897 -0.420 -2.039", "H 0.374 -0.373 -1.328", "H -0.334 2.443 -1.746", "H -2.303 -1.530 0.571", "H 0.637 3.382 0.051", "H 0.887 -1.831 2.865", "H 1.531 -2.758 0.680", "H 1.106 -4.262 2.568", "H -0.599 2.586 -3.278", "H -1.527 -0.543 -1.281", "H -0.233 0.135 2.380", "H -1.683 -0.126 0.788", "H 1.486 -1.139 -0.412", "H -1.010 0.529 -2.306"]}, "run_times": ["search by a learned potential (OrbMol-v2) plus a model of solvation, 7 runs (11 to 22 atoms): 111 to 1,205 s each on 16 vCPUs (AMD EPYC).", "convergence of saddles, with the descents to their ends, by B3LYP-D4 in C-PCM water, in PySCF, 10 runs (22 atoms): 360 to 1,174 s each on 8 vCPUs (AMD EPYC, Intel Xeon).", "relaxation of the lowest candidates by B3LYP-D4 in C-PCM water, in PySCF, 6 runs (22 atoms): 215 to 2,140 s each on 8 vCPUs (AMD EPYC, Intel Xeon).", "vibrations by B3LYP-D4 in C-PCM water, in PySCF, 8 runs (22 atoms): 708 to 874 s each on 16 vCPUs (AMD EPYC, Intel Xeon).", "def2-TZVPD single points in PySCF, in four functionals in SMD water, and in ωB97M-V also in C-PCM and a vacuum, 16 runs (2 to 22 atoms): 16 to 930 s each on 4 vCPUs (AMD EPYC, Intel Xeon).", "relaxation of the lowest candidates by B3LYP-D4 in C-PCM water, in PySCF, 5 runs (2 to 11 atoms): 12 to 191 s each on 4 vCPUs (AMD EPYC).", "vibrations by B3LYP-D4 in C-PCM water, in PySCF, 5 runs (2 to 11 atoms): 7 to 297 s each on 4 vCPUs (AMD EPYC, Intel Xeon).", "search by a learned potential (OrbMol-v2) plus a model of solvation, 3 runs (2 to 9 atoms): 12 to 193 s each on 4 vCPUs (AMD EPYC)."]}